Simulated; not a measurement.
{"title": "Rh dissolved in Ti₅Si₃", "series": ["Guests in Ti₅Si₃, between the sites", "Guests in Ti₅Si₃, on the Si site", "Guests in Ti₅Si₃, on the Ti site", "Rh in silicides, between the sites", "Rh in silicides, on a metal's site", "Rh in silicides, on a non-metal's site"], "method": "Plane-wave PAW DFT in our DFT code, in a neutral periodic cell of the ideal crystal, of fixed size, at 0 K, with no zero-point energy or spin–orbit coupling. The learned potential PET-OMat-S 1.0 proposed starting structures, and gives none of the values. r²SCAN relaxed them with quicker settings: a 2×2×2 k-mesh, a smearing of 0.2 eV, coarser grids, larger cores for a host's late metals, and plane waves that fade out around 390 eV. r²SCAN's energies are single points at those structures, on a 5×5×5 mesh (interpolated from a coarser one) with that cutoff at 450 eV and a search for lower electronic and magnetic states, and are extrapolated from a smearing of 0.1 eV to none. PBEsol, RPBE and optB86b-vdW gave single points on the coarse mesh, with spin only where r²SCAN has moments and with those structures stretched to each one's own lattice, and take r²SCAN's correction for the mesh.", "definitions": "A solution energy is that of putting one guest atom in the crystal, and is positive where that costs energy. The guest comes from face-centred cubic Rh. A removed host atom goes to a reservoir at either of two limits. Each is where the host meets that pure element (hexagonal close-packed Ti; diamond-cubic Si) or, if that comes first, where the other element's vacancies cost nothing. Each method has its own limits, which are named as in r²SCAN. These are outer bounds, which ignore antisites, the host's other compounds and any that the guest would form. A relaxation volume is by how much the defect would swell the crystal at a fixed shape (which the bulk modulus also assumes), from the cell's pressure. The strain energy is roughly what that swelling would take off the solution energy, and hasn't been taken off. A route's highest saddle includes the making of any vacancy, and so is its activation energy in equilibrium, along its easiest direction. Routes and sites that aren't listed aren't compared, and may be lower.", "known_errors": "These solution energies haven't been checked against measurements. Interstitials' barriers in compounds haven't been checked against measurements. In compounds, activation energies were on average 51% off the measured ones, and 9 of 10 were too high. That misses our mark for the values. In tests, a final mesh 1.6 times as dense moved 9 solution energies by 0.03 eV on average (0.9% of their size, and 0.06 eV at most). Cells of twice the size moved 15 solution energies by 0.05 eV on average (1.4% of their size, and 0.19 eV at most). VASP in our DFT code's place moved 9 solution energies by 0.01 eV on average (0.3% of their size, and 0.03 eV at most).", "doubts": ["Some of these results are doubtful; see the notes after them."], "host": {"name": "Ti₅Si₃", "structure": "Mn₅Si₃ type", "space_group": "P6_3/mcm (193)", "r²SCAN lattice constants, Å": [7.444, 7.444, 5.113], "r²SCAN bulk modulus, GPa": 148, "supercell": "144 sites, at least 12.89 Å from their images", "formation energy, eV per atom": {"r²SCAN": -0.81, "PBEsol": -0.84, "RPBE": -0.75, "optB86b-vdW": -0.78}, "r²SCAN chemical potentials, in eV from the pure elements'": {"Ti-rich": {"Ti": 0.0, "Si": -2.17}, "Si-rich": {"Ti": -1.3, "Si": 0.0}}}, "sites": {"on the Ti site": {"solution energy, eV": {"against pure Ti": {"r²SCAN": 0.01, "PBEsol": -0.01, "RPBE": 0.01, "optB86b-vdW": 0.06}, "Ti-rich": {"r²SCAN": 0.01, "PBEsol": -0.01, "RPBE": 0.01, "optB86b-vdW": 0.06}, "Si-rich": {"r²SCAN": -1.29, "PBEsol": -1.36, "RPBE": -1.19, "optB86b-vdW": -1.18}}, "agreement": "r²SCAN, PBEsol, RPBE and optB86b-vdW put its value against pure Ti from -0.01 to 0.06 eV, and differ on its sign.", "in r²SCAN": {"guest's nearest atoms' distances, Å": {"Ti": [2.56, 2.56, 3.14, 3.14, 3.14, 3.14, 3.14, 3.14], "Si": [2.58, 2.58, 2.58, 2.58, 2.58, 2.59]}, "guest's moment, μB": 0.0, "relaxation volume, Å³": -4.8, "those distances in the perfect crystal, Å": {"Ti": [2.56, 2.56, 3.12, 3.12, 3.12, 3.12, 3.12, 3.12], "Si": [2.63, 2.63, 2.63, 2.63, 2.63, 2.63]}, "guest's distance from the site, Å": 0.0, "largest move of a host atom, Å": 0.08, "strain energy of the fixed cell, eV": 0.0, "atoms around the guest (x y z from it, Å)": "Ti 0.00 0.00 2.56; Ti 0.00 0.00 -2.56; Si -2.25 -0.39 1.20; Si -0.79 2.14 -1.21; Si 0.79 2.14 1.21; Si 2.25 -0.39 -1.21; Si -1.46 -1.76 -1.21; Si 1.46 -1.76 1.21; Ti 1.88 2.15 -1.30; Ti -1.88 2.15 1.30; Ti 2.80 0.55 1.30; Ti -2.80 0.55 -1.30; Ti 0.93 -2.70 -1.30; Ti -0.93 -2.70 1.30", "each Wyckoff site's energy over the lowest, with the quicker settings, eV": [["4d", 0.0], ["6g", 0.46]]}}, "on the Si site": {"solution energy, eV": {"against pure Si": {"r²SCAN": 1.22, "PBEsol": 1.37, "RPBE": 1.11, "optB86b-vdW": 1.17}, "Ti-rich": {"r²SCAN": -0.96, "PBEsol": -0.87, "RPBE": -0.89, "optB86b-vdW": -0.89}, "Si-rich": {"r²SCAN": 1.22, "PBEsol": 1.37, "RPBE": 1.11, "optB86b-vdW": 1.17}}, "agreement": "r²SCAN, PBEsol, RPBE and optB86b-vdW put its value against pure Si from 1.11 to 1.37 eV, a spread of 21% of r²SCAN's value.", "in r²SCAN": {"guest's nearest atoms' distances, Å": {"Ti": [2.62, 2.62, 2.62, 2.62, 2.63, 2.63, 2.71, 2.8, 2.8], "Si": [2.88, 2.88]}, "guest's moment, μB": 0.0, "relaxation volume, Å³": 1.9, "those distances in the perfect crystal, Å": {"Ti": [2.56, 2.56, 2.63, 2.63, 2.63, 2.63, 2.66, 2.77, 2.77], "Si": [3.02, 3.02]}, "guest's distance from the site, Å": 0.09, "largest move of a host atom, Å": 0.14, "strain energy of the fixed cell, eV": 0.0, "atoms around the guest (x y z from it, Å)": "Ti 1.51 1.71 -1.28; Ti 1.51 1.71 1.28; Ti -2.24 -0.45 1.28; Ti -2.24 -0.45 -1.28; Ti -0.33 -2.61 0.00; Ti 2.43 -1.02 0.00; Ti -1.35 2.35 0.00; Ti 0.57 -0.99 -2.56; Ti 0.57 -0.99 2.56; Si -0.76 1.31 -2.45; Si -0.76 1.31 2.45"}}, "added, as an interstitial": {"solution energy, eV": {"r²SCAN": 0.26, "PBEsol": 0.32, "RPBE": 0.34, "optB86b-vdW": 0.24}, "agreement": "r²SCAN, PBEsol, RPBE and optB86b-vdW put it from 0.24 to 0.34 eV, a spread of 38% of r²SCAN's value.", "in r²SCAN": {"form": "The guest lies off the sites, 1.86 Å from the nearest.", "guest's nearest atoms' distances, Å": {"Ti": [2.24, 2.24, 2.24], "Si": [2.9, 2.9, 2.91]}, "guest's moment, μB": 0.0, "relaxation volume, Å³": 16.2, "atoms around the guest (x y z from it, Å)": "Ti 1.12 -1.94 0.00; Ti -2.24 0.00 0.00; Ti 1.12 1.94 0.00; Si -1.45 -2.52 0.00; Si 2.90 0.00 0.00; Si -1.45 2.52 0.00; Ti -0.92 1.60 2.51; Ti -0.92 -1.60 2.51; Ti 1.85 0.00 2.51; Ti -0.92 1.60 -2.51; Ti 1.85 0.00 -2.51; Ti -0.92 -1.60 -2.51", "strain energy of the fixed cell, eV": 0.05}}}, "compared": {"Ti-rich": {"lowest of these sites": {"r²SCAN": "Si site", "PBEsol": "Si site", "RPBE": "Si site", "optB86b-vdW": "Si site"}, "each route's highest saddle over the guest on its lowest site, eV": {"as an interstitial": {"r²SCAN": 1.85, "PBEsol": 1.79, "RPBE": 1.76, "optB86b-vdW": 1.71}, "by Ti vacancies": {"r²SCAN": 6.41, "PBEsol": 6.46, "RPBE": 5.89, "optB86b-vdW": 6.23}}, "lowest of these routes": {"r²SCAN": "as an interstitial", "PBEsol": "as an interstitial", "RPBE": "as an interstitial", "optB86b-vdW": "as an interstitial"}}, "Si-rich": {"lowest of these sites": {"r²SCAN": "Ti site", "PBEsol": "Ti site", "RPBE": "Ti site", "optB86b-vdW": "Ti site"}, "each route's highest saddle over the guest on its lowest site, eV": {"as an interstitial": {"r²SCAN": 2.19, "PBEsol": 2.28, "RPBE": 2.06, "optB86b-vdW": 1.99}, "by Ti vacancies": {"r²SCAN": 4.14, "PBEsol": 4.26, "RPBE": 3.79, "optB86b-vdW": 4.03}}, "lowest of these routes": {"r²SCAN": "as an interstitial", "PBEsol": "as an interstitial", "RPBE": "as an interstitial", "optB86b-vdW": "as an interstitial"}}}, "notes_on_the_results": {"doubts": ["The route as an interstitial has doubts, which its own record lists."]}, "run_times": ["r²SCAN relaxation of the perfect supercell, in our DFT code (144 atoms): 132 s on 16 vCPUs (AMD EPYC).", "r²SCAN single points at the full cutoff, on the fine mesh with a search for lower electronic states, and on the coarse mesh, in our DFT code (144 atoms): 1,451 s on 32 vCPUs (AMD EPYC).", "single points in PBEsol, RPBE, optB86b-vdW, in our DFT code (144 atoms): 262 s on 8 vCPUs (AMD EPYC).", "relaxations of a reference crystal or molecule in each functional, in our DFT code, 8 runs (1 to 16 atoms): 6 to 35 s each on 8 vCPUs (AMD EPYC).", "a search for single sites' forms with the learned potential PET-OMat-S 1.0, which only proposes structures, 2 runs (144 atoms): 65 to 131 s each on 4 vCPUs (AMD EPYC, Intel Xeon).", "r²SCAN relaxations of one site, in our DFT code, 2 runs (144 atoms): 272 to 1,245 s each on 8 vCPUs (AMD EPYC, Intel Xeon).", "r²SCAN single points at the full cutoff, on the fine mesh with a search for lower electronic states, and on the coarse mesh, in our DFT code, 7 runs (144 to 145 atoms): 83 to 244 s each on one H100.", "single points in PBEsol, RPBE, optB86b-vdW, in our DFT code, 3 runs (144 to 145 atoms): 12 to 70 s each on one H100.", "a search for forms and paths with the learned potential PET-OMat-S 1.0, which only proposes structures (145 atoms): 841 s on 8 vCPUs (AMD EPYC).", "a stretch of the search for the lowest path, which is many r²SCAN relaxations and elastic bands, in our DFT code (145 atoms): 225 s on one H100."]}